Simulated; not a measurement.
{"formula": "MgCoSb", "space_group": "P4/nmm", "property": "Bader charges", "method": {"name": "r²SCAN, with Bader's analysis of the density", "program": "our DFT code", "known_error": "In our tests on over 100 crystals, our DFT code's and VASP's mean charges of an element differed by 0.01 e in the median, and by about 0.3 e at most, in perchlorates, where our DFT code's match a calculation with all the electrons."}, "notes": ["A Bader charge is not an oxidation state: in a salt it's usually smaller, and in an alloy it also counts how the atoms share the space.", "Our own script averages the atoms' charges, and gives any maximum of the density on a bond between two like atoms of a non-metal or metalloid to those atoms.", "Electrons between the atoms, as in an electride, count as an atom's unless the density has a maximum there.", "The values leave out spin–orbit coupling.", "The remaining notes are on the crystal's structure and ground state.", "r²SCAN puts the magnetic metals Cr, Fe and Co too low in energy beside many of their compounds, so one that has been made can seem unstable, most of all where that element is among its competing phases.", "r²SCAN can give a metal moments that are too large, or that the real one lacks, and can choose the wrong order."], "values": {"mean_charges_e": {"Mg": 1.59, "Co": -0.54, "Sb": -1.05}, "mean_basin_volumes_Å3": {"Mg": 6.3, "Co": 15.6, "Sb": 32.6}}, "structure": {"origin_choice": 2, "cell": {"a": 4.219, "c": 6.126}, "sites": [["Mg", "2c", 0.25, 0.25, 0.2795], ["Co", "2a", 0.75, 0.25, 0], ["Sb", "2c", 0.25, 0.25, 0.7568]], "relaxed_in": "r²SCAN", "starting_structure": "a calculated one from the Alexandria database"}, "ground_state": {"method": "r²SCAN", "program": "our DFT code", "energy_above_hull_meV_per_atom": 97, "magnetic_order": "antiferromagnetic"}, "run_times": {"this_property": ["Our DFT code, r²SCAN single point with Bader charges (12 atoms, 392 k-points, spin-polarised): 25 s on 16 vCPUs (AMD EPYC)."]}}